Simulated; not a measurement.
{"material": "amorphous SiO₂/largely crystalline HfO₂ with an oxide layer of Lu", "family": "dipole layers between amorphous silica and largely crystalline hafnia", "design": {"dopant": "Lu", "codopant": null, "share": 50}, "added_cations_1e14_per_cm2": {"Lu": 7.26}, "method": "Learned potentials made this structure. NEP89 quenched the two films, and PET-MAD relaxed them, and then, with every mass set to 25 u, melted the middle of the stack at 5000 K, held it at 3200 K for 4.5 ps, cooled it to 1400 K in 9 ps and then to 100 K, and relaxed it. r²SCAN at 500 eV (PAW, Γ point, dipole correction) then relaxed it for up to 12 steps, towards 0.12 eV/Å. Atoms tagged 0 stayed where the potentials put them, and those tagged 2 moved as one body. The undoped stacks' and crystalline oxides' values were calculated beforehand in the DFT code, with the same PAW files. A threshold shift is the vacuum step of a blank, which is the same stack with a layer of HfO₂, less this stack's.", "check_against_measurements": "This method missed its check: for six elements, differences between mean shifts were 0.32 V off, where 0.25 was allowed and predicting no change gives 0.44. That supports a large change's direction, and not its size. The other quantities are unchecked. No measured shift was compared for Lu.", "limits": "There is no silicon channel, gate metal or fixed charge, and the layer was put at the interface by hand. The potentials have no explicit long-range electrostatics. PET-MAD's energies favour large dipoles more than r²SCAN's do, so it probably exaggerates differences between layers. The slab's free faces can set its gap. The melt's height is fixed by an assumed volume for each oxide, which the added thickness mostly repeats.", "note": "This is one small glass. Its step scatters from glass to glass by 0.6 to 1.2 V, depending on the layer, so only the mean of many is a prediction. A state's shares are as the DFT code divides it among the atoms, and another division would give other shares.", "zero_of_the_shifts": "The blank only adds HfO₂ to HfO₂, which should shift nothing, yet its vacuum step lies 0.26 ± 0.05 V from that of the stack with no layer, for an unknown cause. So the zero of these shifts is unsure by about that much, and those from the blank were mostly more negative than the measured ones. This layer's mean shift is negative from the blank and positive from the stack with no layer, so the calculation doesn't show which way it moves a threshold.", "threshold_shift_of_all_cells_V": {"mean": -0.252, "standard_error": 0.076, "cells": 128, "mean_from_the_stack_with_no_layer": 0.013}, "r2SCAN": {"vacuum_step_hafnia_less_silica_eV": -0.724, "slab_gap_eV": 4.278, "highest_filled_state_shares": {"O": 0.9, "Si": 0.01, "Hf": 0.03, "Lu": 0.06}, "lowest_empty_state_shares": {"O": 0.54, "Si": 0.02, "Hf": 0.32, "Lu": 0.12}, "threshold_shift_V": -0.05, "largest_force_left_eV_per_angstrom": 0.117, "dopants": {"Lu": {"effective_coordination_number": 5.28, "oxygen_bond_angstrom": 2.212, "share_of_its_oxygens_on_Si": 0.5, "share_of_its_oxygens_on_Hf": 0.57}}, "Si_O_Si_bridges": 40, "oxygens_on_one_Si": 16, "O_O_bonds": 0}, "structure_from_the_learned_potentials": {"cell_angstrom": [10.5, 10.5, 29.0], "elements": "O O O O O O Si O O O O Si O Si O O O O O O Si Si O O O Si O O Si Si O O Si O O O Si Si O O O Si O Si O Si O O O O O Si Si Si O O Si Si O Si O Si O Si O O O Si O O O Si O O O Hf O O O Hf Hf Hf O O O Hf Hf O O O O O O O O O O O Hf O O Hf O Hf O Hf O O Hf Hf O O Hf O O Hf Hf Hf O O O O O Hf Hf Hf O O O O O O Hf O O O Hf Hf O O Hf Hf O O Lu O O Lu O O O Lu O Lu Lu O O Lu O O O Lu O Lu", "tags": "10001101011011010100010001101011110100110100101110011000110110110010001012112222121121221212222111111221211221212112211222212111121221121112221211111111111111111111", "positions_angstrom": [[0.059, 7.638, 10.428], [0.661, 9.747, 8.228], [6.392, 0.08, 5.964], [7.056, 6.276, 7.853], [9.188, 1.274, 12.071], [5.592, 6.414, 12.139], [3.548, 4.322, 8.475], [10.376, 1.784, 14.383], [1.014, 5.761, 5.605], [2.053, 9.28, 10.711], [5.437, 7.984, 14.814], [2.032, 4.522, 5.904], [0.524, 8.854, 12.819], [6.894, 9.188, 9.995], [0.21, 8.219, 6.11], [8.706, 2.012, 9.511], [8.786, 9.761, 6.953], [3.491, 5.406, 9.683], [6.623, 9.384, 8.378], [3.448, 2.837, 9.122], [7.683, 5.137, 8.784], [2.253, 3.11, 12.783], [4.848, 4.446, 7.506], [6.923, 8.059, 6.028], [3.56, 4.6, 5.252], [10.378, 6.254, 9.598], [4.865, 9.318, 18.805], [0.083, 6.417, 8.017], [1.509, 10.237, 9.5], [8.781, 2.547, 7.978], [7.174, 7.636, 10.402], [3.364, 6.587, 14.716], [1.137, 8.142, 11.556], [3.746, 1.383, 15.726], [0.452, 0.403, 5.85], [0.731, 2.951, 12.196], [10.4, 6.648, 6.407], [6.131, 1.59, 6.531], [8.908, 5.686, 9.711], [5.622, 9.731, 10.782], [1.228, 3.154, 5.455], [8.7, 5.221, 13.475], [7.602, 1.926, 7.09], [0.953, 1.858, 6.416], [2.234, 6.924, 11.692], [5.069, 4.354, 5.899], [6.608, 5.004, 10.01], [7.414, 3.754, 17.075], [2.77, 4.421, 12.01], [2.431, 1.623, 7.026], [10.278, 2.245, 7.47], [9.939, 2.416, 12.96], [9.259, 0.82, 10.481], [3.51, 1.493, 8.218], [5.62, 2.829, 5.579], [5.017, 1.381, 7.684], [6.829, 6.222, 11.164], [2.399, 5.512, 10.896], [8.871, 6.285, 5.92], [3.812, 8.163, 14.817], [0.382, 0.681, 10.215], [7.275, 6.494, 6.262], [10.14, 5.831, 13.93], [5.955, 3.092, 16.692], [2.263, 4.556, 7.516], [8.531, 4.134, 7.846], [8.31, 10.031, 10.327], [10.399, 9.663, 6.783], [6.222, 5.468, 5.507], [3.064, 0.186, 9.027], [8.105, 5.743, 12.1], [7.186, 9.444, 6.842], [3.164, 1.768, 12.578], [4.089, 10.1, 23.735], [0.402, 8.882, 18.806], [9.522, 7.706, 19.56], [9.325, 2.454, 21.734], [7.585, 7.66, 23.69], [7.591, 10.103, 23.738], [5.836, 3.701, 23.318], [5.641, 2.396, 19.705], [7.588, 1.043, 22.213], [0.958, 5.206, 10.203], [7.648, 6.541, 20.086], [4.087, 2.407, 23.685], [2.34, 1.942, 19.539], [4.091, 6.288, 22.212], [9.338, 10.424, 21.924], [9.047, 1.443, 17.645], [4.086, 4.851, 23.743], [9.538, 9.044, 16.532], [2.331, 2.447, 21.733], [0.591, 4.847, 23.748], [9.333, 7.701, 21.732], [5.84, 10.424, 21.921], [1.021, 0.008, 15.785], [8.845, 3.547, 13.446], [5.988, 6.52, 17.95], [0.458, 4.969, 18.183], [4.138, 1.125, 20.131], [7.518, 1.495, 19.999], [5.841, 8.953, 23.31], [5.834, 2.451, 21.73], [8.114, 10.177, 17.289], [7.586, 4.852, 23.747], [9.37, 2.185, 19.522], [8.269, 0.503, 15.264], [0.581, 2.405, 23.688], [9.335, 3.702, 23.322], [4.4, 10.446, 17.259], [5.84, 5.172, 21.928], [7.665, 5.563, 14.699], [7.588, 6.291, 22.218], [1.082, 3.012, 18.32], [0.824, 7.338, 15.959], [2.342, 8.95, 23.31], [0.592, 6.285, 22.215], [4.706, 2.102, 14.092], [9.199, 4.09, 19.12], [2.347, 7.696, 21.726], [7.581, 2.409, 23.69], [4.095, 7.658, 23.683], [9.34, 5.175, 21.935], [1.197, 8.982, 17.0], [4.088, 1.038, 22.21], [7.576, 5.282, 18.462], [2.537, 0.665, 17.948], [7.825, 8.903, 18.897], [0.355, 6.214, 19.915], [0.597, 7.656, 23.682], [6.064, 4.262, 19.3], [2.34, 5.169, 21.925], [9.339, 8.954, 23.315], [0.518, 1.208, 20.127], [5.583, 1.834, 17.724], [0.589, 10.096, 23.741], [4.175, 5.222, 18.398], [5.874, 7.826, 19.536], [4.318, 6.511, 19.961], [2.336, 10.421, 21.922], [0.587, 1.037, 22.215], [2.337, 3.701, 23.318], [3.322, 8.887, 16.286], [5.841, 7.7, 21.726], [5.444, 5.803, 14.098], [9.213, 6.433, 17.811], [4.996, 3.887, 13.545], [9.996, 9.985, 14.323], [6.404, 2.394, 15.306], [2.208, 3.413, 14.403], [2.33, 5.497, 17.564], [9.17, 7.064, 15.58], [5.547, 0.539, 13.228], [8.671, 2.6, 15.675], [3.981, 10.213, 11.932], [3.672, 3.491, 19.276], [4.839, 4.241, 16.642], [6.698, 9.657, 14.393], [3.416, 9.092, 13.571], [10.497, 4.312, 16.288], [6.258, 9.957, 16.514], [1.714, 1.96, 16.146], [8.423, 8.49, 14.202], [1.537, 5.489, 15.098]]}, "structure_after_r2SCAN": {"cell_angstrom": [10.5, 10.5, 29.0], "elements": "O O O O O O Si O O O O Si O Si O O O O O O Si Si O O O Si O O Si Si O O Si O O O Si Si O O O Si O Si O Si O O O O O Si Si Si O O Si Si O Si O Si O Si O O O Si O O O Si O O O Hf O O O Hf Hf Hf O O O Hf Hf O O O O O O O O O O O Hf O O Hf O Hf O Hf O O Hf Hf O O Hf O O Hf Hf Hf O O O O O Hf Hf Hf O O O O O O Hf O O O Hf Hf O O Hf Hf O O Lu O O Lu O O O Lu O Lu Lu O O Lu O O O Lu O Lu", "tags": "10001101011011010100010001101011110100110100101110011000110110110010001012112222121121221212222111111221211221212112211222212111121221121112221211111111111111111111", "positions_angstrom": [[0.055, 7.59, 10.41], [0.661, 9.747, 8.228], [6.392, 0.08, 5.964], [7.056, 6.276, 7.853], [9.149, 1.173, 12.035], [5.579, 6.326, 12.126], [3.548, 4.322, 8.475], [10.351, 1.638, 14.329], [1.014, 5.761, 5.605], [2.048, 9.212, 10.661], [5.371, 7.826, 14.744], [2.032, 4.522, 5.904], [0.513, 8.782, 12.772], [6.918, 9.128, 9.978], [0.21, 8.219, 6.11], [8.708, 1.975, 9.499], [8.786, 9.761, 6.953], [3.496, 5.404, 9.68], [6.623, 9.384, 8.378], [3.448, 2.837, 9.122], [7.683, 5.137, 8.784], [2.224, 3.002, 12.714], [4.848, 4.446, 7.506], [6.923, 8.059, 6.028], [3.56, 4.6, 5.252], [10.38, 6.208, 9.587], [4.79, 9.046, 18.708], [0.083, 6.417, 8.017], [1.514, 10.224, 9.495], [8.781, 2.547, 7.978], [7.177, 7.574, 10.394], [3.314, 6.408, 14.648], [1.144, 8.078, 11.52], [3.665, 1.207, 15.694], [0.452, 0.403, 5.85], [0.694, 2.856, 12.149], [10.4, 6.648, 6.407], [6.131, 1.59, 6.531], [8.909, 5.658, 9.715], [5.657, 9.667, 10.777], [1.228, 3.154, 5.455], [8.686, 5.082, 13.445], [7.602, 1.926, 7.09], [0.953, 1.858, 6.416], [2.23, 6.862, 11.663], [5.069, 4.354, 5.899], [6.602, 4.96, 9.989], [7.35, 3.531, 16.995], [2.734, 4.329, 11.966], [2.431, 1.623, 7.026], [10.278, 2.245, 7.47], [9.918, 2.298, 12.919], [9.254, 0.763, 10.444], [3.51, 1.493, 8.218], [5.62, 2.829, 5.579], [5.017, 1.381, 7.684], [6.821, 6.158, 11.156], [2.387, 5.45, 10.879], [8.871, 6.285, 5.92], [3.747, 7.991, 14.724], [0.386, 0.649, 10.219], [7.275, 6.494, 6.262], [10.129, 5.666, 13.919], [5.902, 2.856, 16.617], [2.263, 4.556, 7.516], [8.531, 4.134, 7.846], [8.348, 9.948, 10.267], [10.399, 9.663, 6.783], [6.222, 5.468, 5.507], [3.064, 0.186, 9.027], [8.088, 5.643, 12.085], [7.186, 9.444, 6.842], [3.117, 1.655, 12.482], [4.025, 9.799, 23.644], [0.343, 8.623, 18.775], [9.449, 7.449, 19.48], [9.261, 2.152, 21.642], [7.521, 7.359, 23.598], [7.527, 9.802, 23.647], [5.772, 3.4, 23.226], [5.582, 2.124, 19.622], [7.524, 0.741, 22.122], [0.952, 5.146, 10.175], [7.571, 6.275, 20.004], [4.022, 2.106, 23.594], [2.269, 1.633, 19.472], [4.027, 5.986, 22.121], [9.274, 10.122, 21.833], [8.993, 1.224, 17.573], [4.021, 4.549, 23.652], [9.495, 8.88, 16.501], [2.267, 2.146, 21.641], [0.527, 4.546, 23.656], [9.269, 7.4, 21.641], [5.776, 10.123, 21.829], [0.958, -0.176, 15.717], [8.815, 3.415, 13.394], [5.904, 6.261, 17.865], [0.358, 4.691, 18.13], [4.084, 0.837, 20.032], [7.467, 1.215, 19.9], [5.776, 8.651, 23.219], [5.77, 2.149, 21.638], [8.036, 9.977, 17.236], [7.522, 4.551, 23.656], [9.332, 1.934, 19.448], [8.206, 0.322, 15.216], [0.517, 2.104, 23.597], [9.271, 3.401, 23.231], [4.332, 10.214, 17.186], [5.776, 4.87, 21.837], [7.655, 5.402, 14.677], [7.524, 5.989, 22.126], [0.963, 2.752, 18.341], [0.795, 7.147, 15.976], [2.278, 8.648, 23.219], [0.528, 5.983, 22.124], [4.618, 1.978, 14.061], [9.1, 3.836, 19.059], [2.283, 7.395, 21.634], [7.516, 2.108, 23.599], [4.031, 7.357, 23.592], [9.275, 4.874, 21.844], [1.145, 8.827, 16.979], [4.024, 0.737, 22.119], [7.495, 5.04, 18.379], [2.426, 0.362, 17.876], [7.757, 8.642, 18.808], [0.283, 5.938, 19.833], [0.532, 7.354, 23.591], [5.99, 3.991, 19.207], [2.275, 4.868, 21.834], [9.275, 8.652, 23.224], [0.449, 0.897, 20.052], [5.558, 1.588, 17.639], [0.525, 9.795, 23.65], [4.1, 4.932, 18.327], [5.794, 7.557, 19.45], [4.243, 6.227, 19.875], [2.272, 10.12, 21.83], [0.523, 0.736, 22.124], [2.273, 3.4, 23.227], [3.255, 8.7, 16.189], [5.776, 7.398, 21.634], [5.444, 5.651, 14.079], [9.143, 6.18, 17.732], [4.941, 3.755, 13.488], [9.948, 9.838, 14.274], [6.345, 2.194, 15.218], [2.202, 3.239, 14.344], [2.252, 5.167, 17.452], [9.145, 6.906, 15.55], [5.462, 0.406, 13.224], [8.623, 2.408, 15.619], [3.975, 10.108, 11.888], [3.604, 3.192, 19.182], [4.772, 3.99, 16.567], [6.649, 9.494, 14.325], [3.346, 8.916, 13.479], [10.445, 4.007, 16.225], [6.189, 9.744, 16.443], [1.626, 1.773, 16.086], [8.385, 8.32, 14.16], [1.522, 5.297, 15.128]]}, "run_times": ["melt and quench of 2 cells with the learned potential PET-MAD, 64 runs (164 atoms): 2,737 to 4,659 s each on 4 vCPUs (AMD EPYC, Intel Xeon).", "r²SCAN relaxation, 128 runs (164 atoms): 130 to 1,307 s each on 16 vCPUs (AMD EPYC, Intel Xeon).", "HSE06 single point, 4 runs (164 atoms): 473 to 563 s each on 16 vCPUs (AMD EPYC)."]}